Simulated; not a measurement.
{"formula": "In7AlAs8", "space_group": "F-43m", "property": "point defect", "of": {"defect": "In on Al's site"}, "method": {"name": "HSE06 supercell at one k-point, with the atoms held where r²SCAN+rVV10 left them after a search in PBEsol, and corrected for its size", "program": "VASP 6.6.1, with our DFT code for the band gap and the permittivities, and pydefect 0.10.1 for the correction", "known_error": "This sort of defect wasn't checked systematically, but donors' levels deeper than 0.1 eV were 0.3 eV from measured ones on average, and anion vacancies' 0.5 eV."}, "notes": ["VASP then ran HSE06 on one of the defect's structures and on the perfect cell, with the atoms held. Those are the states that were stable in r²SCAN or might become so, and the hybrid hasn't tested any other charge. The valence-band top is the perfect cell's highest level, moved by r²SCAN's step from its k-point to the true top, and the gap of 0.7 eV is HSE06's by our DFT code.", "An electron that might trap itself beside it wasn't sought. Only the nearest neighbours are listed, so longer bonds may be left out."], "caution": "Some of these results are doubtful; see the notes after them.", "structure": {"cell": {"a": 12.055}, "sites": [["In", "4a", 0, 0, 0], ["In", "24g", 0.0007, 0.25, 0.25], ["Al", "4b", 0.5, 0.5, 0.5], ["As", "16e", 0.3804, 0.3804, 0.3804], ["As", "16e", 0.875, 0.875, 0.875]], "relaxed_in": "r²SCAN+rVV10", "starting_structure": "an ordered model of a disordered alloy, made by putting other elements into a structure from the Materials Project or the Crystallography Open Database and relaxing it with the learned potential PET-OMat"}, "values": {"host_band_gap_eV": 0.69, "stable_charges": [0], "transition_levels": []}, "ground_state": {"method": "r²SCAN+rVV10", "program": "our DFT code", "energy_above_hull_meV_per_atom": 8, "magnetic_order": "none"}, "notes_on_the_results": {"notes": ["Charges from +2 to −2 were calculated, in a supercell of 64 atoms whose images lie 12.1 Å apart. There, at one mean-value k-point, away from Γ, VASP relaxed twelve defect structures with PBEsol, and then, with r²SCAN+rVV10, the best at each charge that the defect held. A relaxation stops, often at its first step in the second functional, once it is predicted to gain under 4 meV more in the first or 8 meV in the second, and that gain is counted. One that runs out of steps may have up to 50 meV left. The size correction (after Kumagai and Oba) uses a static permittivity of 13.7, from our DFT code's perturbation theory with r²SCAN. That functional gives this crystal a direct gap of only 0.43 eV, so the permittivity is a rough one, from a coarse k-mesh that avoids the points of high symmetry.", "The defect is neutral at every Fermi level, with no level found in the gap. No positive state was found to be stable in the gap. No negative state was found to be stable in the gap.", "Counting from the valence-band top, the study from r²SCAN+rVV10's energies, in the same gap, has no level in the gap.", "At a charge of 0, it has 4 As at 2.65 Å, where Al had 4 As at 2.50 Å.", "The remaining notes are on the crystal's structure and ground state.", "In r²SCAN+rVV10, a gap as narrow as this crystal's is often half the real one, or less."]}, "run_times": {"this_property": ["Our DFT code, r²SCAN single point, 2 runs (16 atoms): 6 s (3×3×3 k-mesh) and 12 s (5×5×5 k-mesh) on 4 vCPUs (AMD EPYC).", "Our DFT code, r²SCAN single point with band energies (16 atoms, 4×4×4 k-mesh, bands at 32 k-points): 15 s on 16 vCPUs (AMD EPYC).", "Our DFT code, r²SCAN single point with band energies, 2 runs (16 atoms, 4×4×4 k-mesh): 10 s (bands at 2 k-points) and 15 s (bands at 4 k-points) on 4 vCPUs (AMD EPYC).", "Our DFT code, HSE06 single point (16 atoms, 4×4×4 k-mesh): 91 s on 16 vCPUs (AMD EPYC).", "Our DFT code, r²SCAN DFPT permittivity and Born charges with their ground state (16 atoms, 3×3×3 k-mesh): 1.9 min on 16 vCPUs (AMD EPYC).", "Our DFT code, r²SCAN DFPT Γ-point phonons with their ground state (16 atoms, 3×3×3 k-mesh): 11 min on 16 vCPUs (AMD EPYC).", "pydefect, finite-size charge corrections, 11 runs: 3 s each on 4 vCPUs, summing to 33 s.", "Its runs, timed or not, include those on the perfect crystal, and the semilocal search for the defect's structures."]}}